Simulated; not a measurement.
{"formula": "K2UMoO6", "space_group": "I4/mmm", "property": "orbital make-up of the electronic states", "method": {"name": "r²SCAN+U (U = 1 eV on uranium and 2.7 eV on Mo), with Löwdin's projections of the states", "program": "dft", "known_error": "We haven't tested it with a U on an f shell, and without a U another choice of orbitals often changes a share by 10 to 60% of itself, and typically moves a centre by 0.1 eV, or by 0.3 for an early metal's d and 0.7 for a metal's p."}, "notes": ["The DFT code projects the states on free atoms' orbitals, made orthogonal by Löwdin's method, and our own script averages over energy, so counts and shares are approximate.", "A shell's centre is the mean energy of the middle 80% of its filled states, over all its element's atoms, and its marks are the means around their 10% and 90% points. Its count includes its share of the bonds, so a formally empty shell has one too.", "What a shell has below the lowest energy that is counted, as in the 2s bands of N, O and F, is left out, so its count can be short.", "Energies are from the valence-band top, and states are counted down to −12 eV, or −17 for K 3p. A shell may have gaps between its marks, so its centre is a mean and needn't be a level. Weight in a distant band can pull a mark far out, and the centre too.", "The U lowers the filled states of the shell that it acts on and raises the empty ones, so these figures depend on its size.", "In reality the 5f states of U are much changed by spin–orbit coupling and by correlation, which are left out, so their figures are only a rough guide.", "The shares of the highest filled and the lowest empty state are means over any states that are degenerate with them. Those within 0.3 eV can differ, since a flatter band nearby can outweigh that state.", "The rest of the states lies in shells that aren't named, such as most elements' outer s, or in no orbital, as between the atoms. Most metals' empty p shells aren't projected on, so their neighbours' counts and shares take in part of that weight.", "The d shell of U is wide enough to take in part of the neighbours' states, so its weight in the filled states can be too high.", "The remaining notes are on the crystal's structure and ground state.", "The gap in r²SCAN+U may be too narrow, but a U on Mo or W can also open a gap in a crystal that is really a metal.", "r²SCAN+U can choose the wrong magnetic order, or give one to a crystal that really has none.", "With a U, an order of the d orbitals can distort a crystal far more than it really does."], "caution": "The crystal's structure or ground state is in some doubt; see the notes after the results.", "structure": {"cell": {"a": 5.83, "c": 8.268}, "sites": [["K", "4d", 0, 0.5, 0.25], ["U", "2a", 0, 0, 0], ["Mo", "2b", 0, 0, 0.5], ["O", "4e", 0, 0, 0.246], ["O", "8h", 0.2572, 0.2572, 0]], "relaxed_in": "r²SCAN+U (U = 1 eV on uranium and 2.7 eV on Mo)", "starting_structure": "a calculated one from the Alexandria database"}, "values": {"filled_shells": {"K 3p": {"electrons_per_atom": 6.0, "centre_eV": -12.71, "lower_mark_eV": -12.8, "upper_mark_eV": -12.6}, "U 6d": {"electrons_per_atom": 1.7, "centre_eV": -4.26, "lower_mark_eV": -5.7, "upper_mark_eV": -2.8}, "U 5f": {"electrons_per_atom": 2.4, "centre_eV": -3.14, "lower_mark_eV": -4.4, "upper_mark_eV": -1.2}, "Mo 4d": {"electrons_per_atom": 3.7, "centre_eV": -3.69, "lower_mark_eV": -5.7, "upper_mark_eV": -0.1}, "O 2p": {"electrons_per_atom": 4.7, "centre_eV": -3.32, "lower_mark_eV": -5.3, "upper_mark_eV": -1.7}}, "shares_within_0.3_eV_of_the_valence_band_top_percent": {"Mo 4d": 46, "O 2p": 38, "U 5f": 9, "U 6d": 4, "the rest": 3}, "shares_within_0.3_eV_of_the_conduction_band_bottom_percent": {"U 5f": 85, "Mo 4d": 11, "O 2p": 2, "U 6d": 1, "the rest": 1}, "shares_of_the_highest_filled_state_percent": {"Mo 4d": 46, "O 2p": 45, "U 6d": 3, "U 5f": 1, "the rest": 5}, "shares_of_the_lowest_empty_state_percent": {"U 5f": 57, "Mo 4d": 35, "O 2p": 5, "the rest": 3}}, "ground_state": {"method": "r²SCAN+U", "program": "dft", "energy_above_hull_meV_per_atom": 77, "magnetic_order": "antiferromagnetic"}, "notes_on_the_results": {"notes": ["The highest energy at which K 3p holds most of the states is −12.61 eV, and the next band begins 6.20 eV above that.", "The remaining notes are on the crystal's structure and ground state.", "The crystal's structure is within 0.1 Å of space group Fm-3m.", "The crystal's relaxation began in space group Fm-3m with 10 atoms in the primitive cell, and didn't keep that symmetry.", "The electrons with a U may settle in several states, and this is the lowest that a search found in this cell."]}, "run_times": {"this_property": ["r²SCAN+U single point with density of states (20 atoms, 75 k-points, 700-point k-mesh for the density of states, spin-polarised): 2.3 min on 16 vCPUs (Intel Xeon)."]}}